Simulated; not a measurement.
{"formula": "Pd4Cu5Au", "space_group": "P4/mmm", "property": "relaxed structure and formation energy", "method": {"name": "r²SCAN", "program": "dft", "known_error": "On alloys and other crystals with few anions or none in our tests, it missed measured formation enthalpies by 0.05 eV per atom and volumes by 1.5% on average. Its competing phases and elements may have used any of our builds. Put on one zero, their energies agreed within 0.13 meV per atom in nine of ten, but about one magnetic run in fifty ended in another state."}, "notes": ["A learned potential took the relaxation's first steps, and DFT finished it. No distortion of lower symmetry was looked for, except any that an order of spins or orbitals brings, so the crystal may be unstable against one.", "The values with spin–orbit coupling rest on a further run, with no atom moved. All the others leave it out.", "The hull is built from a list of measured and predicted phases of these elements, in the same method. Most of those were relaxed by a learned potential and then loosely by DFT, which in a few left the potential's cell as it was.", "In our tests the cohesive energies of 22 transition metals missed by 0.4 eV per atom on average, and a compound carries its elements' errors in proportion.", "The states at the Fermi level are averaged over about 0.1 eV.", "A label such as Pd1 counts that element's sites, in the structure's order.", "The formation energy is relative to fcc Pd (ferromagnetic in r²SCAN, unlike the real metal; the moments lower that metal by about 10 meV per Pd atom), fcc Cu and fcc Au.", "Our list of phases has no other structure of this formula, so none was compared."], "structure": {"cell": {"a": 3.016, "c": 14.793}, "sites": [["Pd", "2g", 0, 0, 0.0988], ["Pd", "2g", 0, 0, 0.2965], ["Cu", "1c", 0.5, 0.5, 0], ["Cu", "2h", 0.5, 0.5, 0.197], ["Cu", "2h", 0.5, 0.5, 0.3941], ["Au", "1b", 0, 0, 0.5]], "relaxed_in": "r²SCAN", "before_relaxation": {"source": "a calculated one from the Alexandria database", "space_group": "P4/mmm", "cell": {"a": 3.054, "c": 15.001}, "sites": [["Pd", "2g", 0, 0, 0.0988], ["Pd", "2g", 0, 0, 0.2964], ["Cu", "1c", 0.5, 0.5, 0], ["Cu", "2h", 0.5, 0.5, 0.1969], ["Cu", "2h", 0.5, 0.5, 0.394], ["Au", "1b", 0, 0, 0.5]]}}, "values": {"formation_energy_eV_per_atom": -0.125, "energy_above_hull_meV_per_atom": 14, "cohesive_energy_eV_per_atom": 4.05, "band_gap_eV": 0.0, "states_at_fermi_level_per_eV_per_atom": 0.28, "unenhanced_sommerfeld_coefficient_mJ_per_K2_per_mol_of_atoms": 0.66, "density_g_per_cm3": 11.6, "volume_Å3_per_atom": 13.46, "magnetic_order": "none", "formation_energy_with_spin_orbit_eV_per_atom": -0.127, "band_gap_with_spin_orbit_eV": 0.0, "states_at_fermi_level_with_spin_orbit_per_eV_per_atom": 0.29, "dimensions_of_bonding": 3, "is_polar": false, "nearest_neighbours_Å": {"Pd–Cu": 2.58, "Cu–Au": 2.65}, "neighbours": {"Pd1": "8 Cu (4 at 2.58 and 4 at 2.59 Å) and 6 Pd (2 at 2.92 and 4 at 3.02 Å)", "Pd2": "8 Cu (4 at 2.58 and 4 at 2.59 Å), 5 Pd (1 at 2.92 and 4 at 3.02 Å) and 1 Au at 3.01 Å", "Cu1": "8 Pd at 2.59 Å and 6 Cu (2 at 2.91 and 4 at 3.02 Å)", "Cu2": "8 Pd (4 at 2.58 and 4 at 2.59 Å) and 6 Cu (1 at 2.91, 1 at 2.92 and 4 at 3.02 Å)", "Cu3": "4 Pd at 2.58 Å, 4 Au at 2.65 Å and 5 Cu (1 at 2.92 and 4 at 3.02 Å)", "Au": "8 Cu at 2.65 Å, 2 Pd at 3.01 Å and 4 Au at 3.02 Å"}, "lowest_mixture_of_other_formulas": [{"formula": "Pd5Cu6Au", "space_group": "Cmmm", "share_of_atoms": 0.9, "formation_energy_eV_per_atom": -0.139, "structure_is_from": "OQMD"}, {"formula": "PdCu2Au", "space_group": "I4/mmm", "share_of_atoms": 0.1, "formation_energy_eV_per_atom": -0.14, "structure_is_from": "OQMD"}], "energy_above_that_mixture_meV_per_atom": 14}, "notes_on_the_results": {"notes": ["The relaxed crystal is itself among the listed phases, one from Alexandria.", "No lower state came from starting with parallel spins."]}, "run_times": {"relaxation_and_ground_state": ["The learned potential PET-MAD, first guess at the structure, which DFT may not use (10 atoms): 16 s on 4 vCPUs (AMD EPYC).", "r²SCAN single point, 5 runs (10 atoms): from 12 s (256 k-points, light settings) to 23 s (676 k-points) on 4 vCPUs (AMD EPYC), summing to 87 s.", "r²SCAN relaxation (10 atoms, 288 k-points, 6 steps): 26 s on 4 vCPUs (AMD EPYC).", "r²SCAN relaxation (10 atoms, 676 k-points, 6 steps): 14 s on 16 vCPUs (AMD EPYC).", "r²SCAN single point with band energies (10 atoms, 324 k-points, bands at 169 k-points): 12 s on 16 vCPUs (AMD EPYC).", "r²SCAN single point with density of states (10 atoms, 162 k-points, 1,296-point k-mesh for the density of states): 28 s on 4 vCPUs (AMD EPYC).", "r²SCAN+SOC single point with density of states (10 atoms, 162 k-points, 1,296-point k-mesh for the density of states): 19 s on 16 vCPUs (AMD EPYC).", "Together these used 22 vCPU-minutes."]}}